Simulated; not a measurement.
{"material": "AlN with La on 8.33% of the cation sites, as a (0001) film at +1% biaxial strain", "series": ["AlN with 4 X on cation sites, in a cell of 48 formula units, as a film at +1% strain: the element X changes", "AlN with 4 La on cation sites, in a cell of 48 formula units, as a film: the strain changes", "Wurtzites with 4 La on cation sites, in a cell of 48 formula units, as a film at +1% strain: the host changes", "AlN with n La on cation sites, in a cell of 48 formula units, as a film at +1% strain: the number n changes"], "method": "Plane-wave PAW DFT in our DFT code, with static nuclei, in a neutral periodic cell of 48 formula units, Al44La4N48. Structures were searched with the learned potential PET-MAD, which also proposed the steps, and relaxed on r²SCAN+rVV10's forces at the k-point (¼, ¼, ¼). Values in r²SCAN, PBEsol and LDA are each relaxed again in that functional, on its own lattice, and HSE06's are single points on the r²SCAN+rVV10 structures. Energies, gaps and charges are taken on four k-points that include Γ, after a search for lower electronic states, which also tries spin in the main method, and in the others if the gap is narrow. A gap is between the last filled and the first empty level there, a defect's included. The smooth cutoff is centred at 570 eV, or 510 eV in HSE06. The film is a bulk cell with no surfaces, whose plane is held at this strain from the same composition's stress-free wurtzite phase (positive is tensile). Its height is free. The cations are in one fixed quasi-random arrangement. Coordinations are Hoppe's effective ones, with their weighted bond lengths. The layered structure is the wurtzite's own cell, relaxed with each column's mean buckling held at zero, so it needn't be a minimum. Two cells' levels are lined up by the mean electrostatic potential at their N atoms. There is no vibrational, surface or interface energy.", "known_errors": ["The checks against measurements give mean differences, for r²SCAN+rVV10 unless another method is named. Our marks were set beforehand. A value's is in brackets, and changes between compositions or stresses have to be within 50% of their size, with 80% going the right way.", "The lattice constant a, against AlScN and GaScN films: 0.8% off on 13 values (mark 1%); the changes are 31% off; 9 of 9 go the right way. This met our marks.", "The ratio c/a, against AlScN, AlBN, GaScN and ZnMgO films: 0.9% off on 20 values (mark 1.5%); the changes are 33% off; 12 of 12 go the right way. This met our marks.", "The HSE06 gap, against AlScN, AlBN, AlYN and ZnMgO films: 12% off on 13 values (mark 10%); the changes are 39% off; 7 of 8 go the right way. This missed our marks.", "The dopant's share past which rock salt is lower than wurtzite, against where it first appears in films: 33% off on 4 values (mark 25%). This missed our marks. It's 49% against 35 to 40% in AlScN, 37% against 58% in ZnMgO, and 19% against 30% in AlCrN.", "Other dopants weren't checked, nor the effects of vacancies or strain.", "VASP's r²SCAN+rVV10 differs by 1% on 7 energies (of 339 meV per formula unit on average).", "In undoped crystals, on 33 energies (of 350 meV per formula unit on average), the differences from the RPA are 3% for r²SCAN+rVV10, 5% for r²SCAN, 9% for PBEsol, 6% for LDA and 4% for HSE06.", "A doped cell's stress-free phases are searched twice, the second time harder. So a lower form may remain.", "Another quasi-random arrangement of the dopants changed 36 energies between phases by 5% on average, and 27 meV per formula unit at most."], "energy_over_the_wurtzite_phase_meV_per_formula_unit": {"layered hexagonal (held flat)": {"r²SCAN+rVV10": 383.6, "r²SCAN": 385.1, "PBEsol": 344.2, "LDA": 354.0, "HSE06": 377.9, "methods_agree_on_the_sign": "yes"}}, "lowest_of_these": {"r²SCAN+rVV10": "wurtzite", "r²SCAN": "wurtzite", "PBEsol": "wurtzite", "LDA": "wurtzite", "HSE06": "wurtzite"}, "changes": {"from": "AlN with La on 8.33% of the cation sites, as a (0001) film at 0% biaxial strain", "the layered hexagonal (held flat) phase's energy over the wurtzite phase's, in meV per formula unit": {"r²SCAN+rVV10": -62.3, "r²SCAN": -59.2, "PBEsol": -64.2, "LDA": -67.2, "HSE06": -61.7, "methods_agree_on_the_sign": "yes"}, "the wurtzite phase's gap, in eV": {"r²SCAN+rVV10": -0.03, "r²SCAN": -0.03, "PBEsol": -0.02, "LDA": -0.01, "HSE06": -0.03, "methods_agree_on_the_sign": "too close to tell"}, "the wurtzite phase's last filled and first empty levels, in eV": {"HSE06": [-0.02, -0.06]}}, "phases": {"wurtzite": {"search": "PET-MAD relaxed 17 starts, of which 17 kept this phase, and r²SCAN+rVV10 refined 1.", "r²SCAN+rVV10": {"a_A": 3.211, "c_A": 5.042, "c_over_a": 1.57, "mean_u": 0.3857, "least_and_most_buckling_of_a_column_A": [0.34, 0.66], "volume_per_cation_site_A3": 22.51, "by_element": {"Al": {"coordination": 4.0, "bond_A": 1.913, "bader_charge_e": 2.49}, "La": {"coordination": 4.1, "bond_A": 2.327, "bader_charge_e": 1.82}, "N": {"coordination": 3.7, "bond_A": 1.917, "bader_charge_e": -2.43}}, "mean_stress_in_the_plane_GPa": 3.9}, "r²SCAN": {"a_A": 3.216, "c_A": 5.049}, "PBEsol": {"a_A": 3.218, "c_A": 5.041}, "LDA": {"a_A": 3.193, "c_A": 5.002}, "gap_eV": {"r²SCAN+rVV10": 3.37, "r²SCAN": 3.39, "PBEsol": 2.75, "LDA": 2.9, "HSE06": 4.2}}, "layered hexagonal (held flat)": {"r²SCAN+rVV10": {"a_A": 3.211, "c_A": 4.643, "c_over_a": 1.446, "mean_u": 0.5, "least_and_most_buckling_of_a_column_A": [0.0, 0.0], "volume_per_cation_site_A3": 20.73, "by_element": {"Al": {"coordination": 3.6, "bond_A": 1.851, "bader_charge_e": 2.51}, "La": {"coordination": 4.2, "bond_A": 2.274, "bader_charge_e": 1.77}, "N": {"coordination": 3.3, "bond_A": 1.85, "bader_charge_e": -2.45}}, "mean_stress_in_the_plane_GPa": -19.9}, "r²SCAN": {"a_A": 3.216, "c_A": 4.676}, "PBEsol": {"a_A": 3.218, "c_A": 4.597}, "LDA": {"a_A": 3.193, "c_A": 4.548}, "gap_eV": {"r²SCAN+rVV10": 2.89, "r²SCAN": 2.95, "PBEsol": 2.39, "LDA": 2.38, "HSE06": 3.59}, "last_filled_and_first_empty_levels'_shifts_from_the_wurtzite_phase_eV": {"HSE06": [0.77, 0.16]}}}, "r²SCAN+rVV10_structure_of_the_wurtzite_phase": {"cell_A": [[9.634, 0.0, 0.0], [0.0, 11.124, 0.0], [0.0, 0.0, 10.083]], "fractional_positions": {"Al": "0.9976 0.0037 0.0004; 0.1635 0.2514 0.9987; 0.0020 0.1673 0.2499; 0.1538 0.4148 0.2439; 0.9920 0.9984 0.4996; 0.1571 0.2535 0.4977; 0.9993 0.1670 0.7484; 0.1575 0.4198 0.7589; 0.9966 0.5015 0.0005; 0.1624 0.7501 0.0026; 0.0039 0.6689 0.2494; 0.1565 0.9167 0.2426; 0.9908 0.4974 0.5010; 0.1562 0.7562 0.4992; 0.0020 0.6649 0.7504; 0.1590 0.9154 0.7615; 0.3314 0.0009 0.9993; 0.5014 0.2448 0.0110; 0.3282 0.1757 0.2440; 0.5124 0.4043 0.2414; 0.5107 0.2422 0.4875; 0.3295 0.1577 0.7573; 0.3285 0.5043 0.0132; 0.4938 0.7541 0.9920; 0.3259 0.6852 0.2469; 0.5019 0.9223 0.2392; 0.5075 0.7556 0.5122; 0.3225 0.6747 0.7576; 0.5015 0.9169 0.7612; 0.6703 0.0013 0.9984; 0.8342 0.2491 0.9988; 0.6736 0.1612 0.2487; 0.8383 0.4083 0.2514; 0.6783 0.9933 0.4970; 0.8339 0.2471 0.4984; 0.6679 0.1541 0.7447; 0.8406 0.4146 0.7518; 0.6720 0.4956 0.0043; 0.8414 0.7551 0.9936; 0.8425 0.9221 0.2481; 0.6836 0.4960 0.5079; 0.8379 0.7504 0.5120; 0.6737 0.6696 0.7484; 0.8370 0.9174 0.7511", "La": "0.3362 0.0004 0.4938; 0.4968 0.4041 0.7533; 0.3318 0.5012 0.4798; 0.6647 0.6740 0.2509", "N": "0.0001 0.0080 0.1878; 0.1622 0.2521 0.1854; 0.9984 0.1620 0.4423; 0.1295 0.4053 0.4279; 0.0004 0.0020 0.6919; 0.1682 0.2513 0.6931; 0.9997 0.1677 0.9380; 0.1636 0.4177 0.9499; 0.9943 0.5035 0.1888; 0.1613 0.7514 0.1890; 0.9968 0.6622 0.4432; 0.1336 0.9086 0.4280; 0.9988 0.4988 0.6923; 0.1606 0.7561 0.6918; 0.0016 0.6649 0.9387; 0.1612 0.9164 0.9511; 0.3287 0.0060 0.1991; 0.5043 0.2387 0.1953; 0.3294 0.2041 0.4269; 0.5395 0.4025 0.4370; 0.3274 0.9919 0.7275; 0.4963 0.2064 0.6718; 0.3334 0.1708 0.9467; 0.4956 0.4158 0.9820; 0.3312 0.5049 0.2095; 0.4707 0.7689 0.1725; 0.3346 0.7092 0.4351; 0.5368 0.9021 0.4242; 0.3039 0.5161 0.7104; 0.4967 0.7517 0.7033; 0.3280 0.6689 0.9460; 0.5033 0.9217 0.9469; 0.6731 0.9990 0.1863; 0.8375 0.2452 0.1902; 0.6752 0.1565 0.4376; 0.8361 0.4117 0.4414; 0.6697 0.9904 0.6901; 0.8306 0.2478 0.6902; 0.6657 0.1681 0.9378; 0.8353 0.4136 0.9404; 0.6767 0.4748 0.1863; 0.8638 0.7672 0.1785; 0.6697 0.6639 0.4825; 0.8365 0.9111 0.4407; 0.6928 0.5079 0.6945; 0.8408 0.7538 0.7003; 0.6678 0.6670 0.9488; 0.8348 0.9210 0.9385"}}, "run_times": ["one phase's search with PET-MAD, and its r²SCAN+rVV10 relaxations in our DFT code (96 atoms): 164 s on 4 vCPUs (AMD EPYC).", "one phase's search with PET-MAD, and its r²SCAN+rVV10 relaxations in our DFT code (96 atoms): 126 s on 8 vCPUs (AMD EPYC).", "one phase's r²SCAN+rVV10 relaxations in our DFT code as a clamped film, with starts and steps from PET-MAD (96 atoms): 149 s on 8 vCPUs (Intel Xeon).", "one route's r²SCAN+rVV10 relaxations and elastic bands in our DFT code, with starts and steps from PET-MAD (96 atoms): 979 s on 8 vCPUs (AMD EPYC).", "r²SCAN+rVV10 single points in our DFT code, with a search for lower electronic states and Bader charges (96 atoms): 414 s on 8 vCPUs (Intel Xeon).", "the phases, bands and saddle relaxed again in r²SCAN, in our DFT code, with steps from PET-MAD (96 atoms): 523 s on 8 vCPUs (Intel Xeon).", "r²SCAN single points in our DFT code, with a search for lower electronic states (96 atoms): 110 s on 8 vCPUs (Intel Xeon).", "the phases, bands and saddle relaxed again in PBEsol, in our DFT code, with steps from PET-MAD (96 atoms): 462 s on 8 vCPUs (Intel Xeon).", "PBEsol single points in our DFT code, with a search for lower electronic states (96 atoms): 57 s on 8 vCPUs (Intel Xeon).", "the phases, bands and saddle relaxed again in LDA, in our DFT code, with steps from PET-MAD (96 atoms): 380 s on 8 vCPUs (Intel Xeon).", "LDA single points in our DFT code, with a search for lower electronic states (96 atoms): 58 s on 8 vCPUs (Intel Xeon).", "HSE06 single points in our DFT code, with a search for lower electronic states (96 atoms): 537 s on 16 vCPUs (Intel Xeon 6975P-C)."]}